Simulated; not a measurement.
{"material": "Pm-3m ScAl₃(111) on P-3m1 Ta₂C(01-11)", "family": "joints between two conductors", "design": {"substrate": "Ta2C", "film": "ScAl3", "fit": 1}, "method": "One abrupt interface between two stoichiometric slabs in vacuum, at 0 K, with the film strained to the substrate. Indices are on the axes of each space group's standard setting. Each crystal was relaxed beforehand in r²SCAN+rVV10 in VASP. The learned potential PET-MAD ranked its faces and endings, and with D3 chose the arrangement, and but for magnetic metals and some other magnets set the film's thinning and inner displacements and each slab's far face, which DFT holds as they are. r²SCAN+rVV10 in our DFT code (PAW, 480 eV, dipole correction) relaxed up to 6 Å on each side of the interface, and the same atoms of each slab alone, for up to three pairs of endings. The values are those of the pair with the highest work of separation less the cost of its two cuts, which is the potential's less what the bare slabs gain in DFT.", "check_against_measurements": {"summary": "The works were compared with published values for 30 pairs. The 6 pairs of solid elements, whose values rest on estimated surface energies, were 0.27 J/m² off (root mean square), but the 24 of a metal on a carbide, nitride or boride, mostly measured as liquid drops and then raised by 28% (the median by which the solid metals' calculated surface energies exceed their liquids' measured surface tensions), were 1.3 J/m² too high on average, and their differences hardly beat predicting none (1.15 against 1.26 J/m²). The work functions of 41 faces, nearly all of elements, were 0.31 eV off, and 0.11 eV too low on average. Works between other compounds, and the distance, are unchecked. About a fifth of the library was added after this comparison: most of its magnets, ordered alloys and semimetals, every crystal of over 24 atoms, and those with Pr, Nd or a noble gas.", "properties": {"work of separation": {"bar": "missed, with an error in a change of 1.18 J/m², against a bar of 0.45 and 1.44 for predicting no change", "least_change_taken_as_resolved": "1.45 J/m²"}, "contact potential": {"bar": "missed, with an error in a change of 0.41 eV, against a bar of 0.30 and 0.82 for predicting no change", "least_change_taken_as_resolved": "0.45 eV"}}}, "warnings": ["Nothing tests how far the two crystals would react in time, or whether this interface could be grown. Other faces, endings or oxygen contents can give very different values."], "substrate": {"formula": "Ta2C", "space_group": "P-3m1", "lattice_lengths_A": [3.103, 3.103, 4.935], "face": "(01-11)", "cells_in_the_ending": 1, "outer_planes_before_relaxing": "TaC, Ta at 0.4 Å, TaC at 2.5 Å, Ta at 2.7 Å", "on_the_relaxed_bare_face": "each element's outermost atom lies at a depth of 0.0 Å for C and 0.1 Å for Ta", "bare_work_function_eV": 4.55}, "film": {"formula": "ScAl3", "space_group": "Pm-3m", "lattice_lengths_A": [4.079, 4.079, 4.079], "face": "(111)", "cells_in_the_ending": 1, "outer_planes_before_relaxing": "ScAl₃, ScAl₃ at 2.4 Å", "on_the_relaxed_bare_face": "each element's outermost atom lies at a depth of 0.0 Å for Al and 0.2 Å for Sc", "note": "The lattice lengths are the unstrained crystal's, and the bare levels the strained film's.", "bare_work_function_eV": 4.33}, "fit": "3 cells of ScAl₃(111) on 5 of Ta₂C(01-11), with [10-1] along [1-213], in 87.2 Å² and 135 atoms; the film is strained by +4.6% and −3.6% in the plane and +0.0% along its normal", "values": {"work_of_separation_J_per_m2": 3.16, "shortest_distance_across_A": 2.13, "contact_potential_eV": -0.22}, "standard_errors": {}, "definitions": {"work_of_separation_J_per_m2": "The energy to part the interface into two relaxed slabs, with the film still strained.", "shortest_distance_across_A": "The shortest distance between an atom of the substrate and one of the film.", "contact_potential_eV": "The film's work function less the substrate's, on the bare faces that join."}, "search": ["the learned potential PET-MAD, with D3's dispersion, relaxed 32 placings, and has a work of separation of 3.38 J/m² for this one", "Ta₂C ends, before relaxing and in one cell of its face, in TaC, Ta at 0.4 Å, TaC at 2.5 Å, Ta at 2.7 Å", "ScAl₃ ends, before relaxing and in one cell of its face, in ScAl₃, ScAl₃ at 2.4 Å"], "other_endings": [], "bonding": "shortest distance across 2.13 Å (Al–C, the film's atom first); contacts within 1.17 times their covalent radii and 0.7 Å of both atoms' shortest: Al–C 2.3 per nm² at 2.13–2.20 Å, Sc–C 2.3 per nm² at 2.38–2.43 Å, Al–Ta 21.8 per nm² at 2.65–3.17 Å, Sc–Ta 5.7 per nm² at 2.98–3.10 Å", "structure": {"cell_A": [[-1.551, 5.619, 0.0], [-13.962, -5.619, 0.0], [0.0, 0.0, 34.56]], "symbols": "Ta C Ta Ta C Ta Ta C Ta Ta C Ta Ta C Ta Ta C Ta Ta C Ta Ta C Ta Ta C Ta Ta C Ta Ta C Ta Ta C Ta Ta C Ta Ta C Ta Ta C Ta Ta C Ta Ta C Ta Ta C Ta Ta C Ta Ta C Ta Ta C Ta Ta C Ta Ta C Ta Ta C Ta Ta C Ta Sc Al Al Al Sc Al Al Al Sc Al Al Al Sc Al Al Al Sc Al Al Al Sc Al Al Al Sc Al Al Al Sc Al Al Al Sc Al Al Al Sc Al Al Al Sc Al Al Al Sc Al Al Al Sc Al Al Al Sc Al Al Al Sc Al Al Al", "substrate_atoms": 75, "positions_from_the_learned_potential_A": [[-9.31, 1.06, 6.6], [-7.76, -0.39, 6.56], [-9.31, -1.88, 6.86], [-7.76, -0.24, 8.86], [-9.31, -1.76, 8.98], [-9.31, 2.33, 9.16], [-9.31, -1.52, 11.16], [-7.76, -3.05, 11.35], [-10.86, 1.04, 11.54], [-7.76, -2.81, 13.53], [-10.86, 1.27, 13.72], [-9.32, -0.26, 13.83], [-10.82, 1.46, 15.89], [-12.37, -0.06, 16.11], [-7.73, -1.56, 16.16], [-6.2, 1.06, 6.6], [-4.65, -0.39, 6.56], [-6.21, -1.88, 6.86], [-4.65, -0.24, 8.86], [-6.21, -1.76, 8.98], [-6.21, 2.33, 9.16], [-6.21, -1.52, 11.16], [-6.21, 2.57, 11.35], [-7.76, 1.04, 11.54], [-6.2, 2.81, 13.53], [-7.76, 1.27, 13.7], [-6.21, -0.25, 13.85], [-7.76, 1.43, 15.86], [-9.29, -0.07, 16.01], [-4.71, -1.53, 16.16], [-3.1, 1.06, 6.6], [-1.55, -0.39, 6.56], [-4.65, 3.74, 6.86], [-1.55, -0.24, 8.86], [-4.65, 3.86, 8.98], [-3.1, 2.33, 9.16], [-4.65, 4.1, 11.16], [-3.1, 2.57, 11.35], [-4.65, 1.04, 11.54], [-3.09, 2.8, 13.55], [-4.65, 1.28, 13.73], [-3.1, -0.25, 13.85], [-4.68, 1.48, 15.9], [-6.23, -0.04, 16.07], [-3.15, 4.06, 16.2], [-13.96, -4.56, 6.6], [-13.96, -0.39, 6.56], [-1.55, 3.74, 6.86], [-13.96, -0.24, 8.86], [-1.55, 3.86, 8.98], [-13.96, -3.29, 9.16], [-1.55, 4.1, 11.16], [-13.96, -3.05, 11.35], [-1.55, 1.04, 11.54], [-13.96, -2.82, 13.56], [-1.54, 1.26, 13.75], [-1.54, 5.35, 13.88], [-1.54, 1.39, 15.97], [-3.15, -0.08, 16.01], [-13.92, -1.58, 16.32], [-12.41, 1.06, 6.6], [-10.86, -0.39, 6.56], [-12.41, -1.88, 6.86], [-10.86, -0.24, 8.86], [-12.41, -1.76, 8.98], [-10.86, -3.29, 9.16], [-12.41, -1.52, 11.16], [-10.86, -3.05, 11.35], [-12.41, -4.58, 11.54], [-10.86, -2.82, 13.54], [-12.41, -4.36, 13.73], [-12.41, -0.26, 13.89], [-12.39, -4.2, 15.87], [-1.53, 5.5, 16.09], [-10.79, -1.55, 16.2], [-13.94, -5.52, 27.91], [-11.94, -3.58, 27.96], [-14.67, -2.71, 27.98], [-12.64, -0.8, 28.0], [-12.24, 0.8, 25.54], [-14.28, -1.1, 25.6], [-11.47, -2.01, 25.6], [-13.53, -3.9, 25.6], [-13.11, -2.31, 23.23], [-1.21, 1.43, 23.23], [-13.88, 0.5, 23.22], [-1.99, 4.24, 23.23], [-13.97, -5.42, 20.98], [-11.89, -3.55, 20.87], [-14.73, -2.64, 20.98], [-12.66, -0.68, 20.92], [-12.3, 0.74, 18.42], [-14.3, -1.09, 18.89], [-11.73, -2.07, 18.63], [-13.6, -3.84, 18.34], [-5.66, 1.97, 27.91], [-3.67, 3.92, 27.96], [-4.84, -0.83, 27.98], [-2.82, 1.07, 28.0], [-2.41, 2.67, 25.54], [-4.46, 0.77, 25.6], [-1.65, -0.14, 25.6], [-5.26, 3.6, 25.6], [-3.28, -0.44, 23.23], [-6.9, 3.3, 23.23], [-4.06, 2.37, 23.22], [-6.13, 0.5, 23.23], [-5.72, 2.04, 20.9], [-3.63, 3.88, 20.86], [-4.91, -0.75, 20.82], [-2.84, 1.04, 20.88], [-2.29, 2.58, 18.68], [-3.71, 0.2, 18.11], [-1.29, -0.22, 18.58], [-4.99, 3.03, 18.33], [-9.8, -1.78, 27.91], [-7.8, 0.17, 27.96], [-10.53, 1.04, 27.98], [-6.95, -2.68, 28.0], [-6.55, -1.08, 25.54], [-8.59, -2.98, 25.6], [-7.34, 1.73, 25.6], [-9.39, -0.15, 25.6], [-8.97, 1.43, 23.23], [-11.04, -0.44, 23.23], [-8.19, -1.37, 23.22], [-10.26, -3.25, 23.23], [-9.9, -1.56, 20.86], [-7.86, 0.3, 20.85], [-10.61, 1.25, 20.76], [-7.05, -2.44, 20.78], [-6.47, -0.1, 18.42], [-8.88, -2.67, 18.34], [-7.62, 2.59, 18.32], [-9.37, 0.2, 18.13]], "relaxed_positions_A": [[-9.31, 1.06, 6.6], [-7.76, -0.39, 6.56], [-9.31, -1.88, 6.86], [-7.76, -0.24, 8.86], [-9.31, -1.76, 8.98], [-9.31, 2.33, 9.16], [-9.31, -1.52, 11.16], [-7.76, -3.05, 11.35], [-10.86, 1.04, 11.54], [-7.75, -2.8, 13.52], [-10.86, 1.27, 13.71], [-9.31, -0.25, 13.84], [-10.82, 1.46, 15.88], [-12.4, -0.04, 16.11], [-7.74, -1.57, 16.16], [-6.2, 1.06, 6.6], [-4.65, -0.39, 6.56], [-6.21, -1.88, 6.86], [-4.65, -0.24, 8.86], [-6.21, -1.76, 8.98], [-6.21, 2.33, 9.16], [-6.21, -1.52, 11.16], [-6.21, 2.57, 11.35], [-7.76, 1.04, 11.54], [-6.2, 2.81, 13.52], [-7.76, 1.28, 13.69], [-6.21, -0.24, 13.85], [-7.76, 1.42, 15.84], [-9.3, -0.06, 16.01], [-4.73, -1.55, 16.14], [-3.1, 1.06, 6.6], [-1.55, -0.39, 6.56], [-4.65, 3.74, 6.86], [-1.55, -0.24, 8.86], [-4.65, 3.86, 8.98], [-3.1, 2.33, 9.16], [-4.65, 4.1, 11.16], [-3.1, 2.57, 11.35], [-4.65, 1.04, 11.54], [-3.08, 2.81, 13.54], [-4.65, 1.28, 13.72], [-3.11, -0.25, 13.87], [-4.67, 1.48, 15.89], [-6.23, -0.03, 16.08], [-3.14, 4.04, 16.21], [-13.96, -4.56, 6.6], [-13.96, -0.39, 6.56], [-1.55, 3.74, 6.86], [-13.96, -0.24, 8.86], [-1.55, 3.86, 8.98], [-13.96, -3.29, 9.16], [-1.55, 4.1, 11.16], [-13.96, -3.05, 11.35], [-1.55, 1.04, 11.54], [-13.96, -2.81, 13.56], [-1.55, 1.27, 13.75], [-1.55, 5.36, 13.88], [-1.54, 1.39, 15.97], [-3.14, -0.08, 16.02], [-13.94, -1.58, 16.31], [-12.41, 1.06, 6.6], [-10.86, -0.39, 6.56], [-12.41, -1.88, 6.86], [-10.86, -0.24, 8.86], [-12.41, -1.76, 8.98], [-10.86, -3.29, 9.16], [-12.41, -1.52, 11.16], [-10.86, -3.05, 11.35], [-12.41, -4.58, 11.54], [-10.85, -2.81, 13.54], [-12.41, -4.35, 13.73], [-12.42, -0.25, 13.9], [-12.4, -4.18, 15.89], [-1.54, 5.52, 16.07], [-10.82, -1.55, 16.2], [-14.0, -5.52, 27.97], [-12.0, -3.57, 28.02], [-14.73, -2.7, 28.04], [-12.7, -0.8, 28.06], [-12.3, 0.8, 25.6], [-14.34, -1.1, 25.66], [-11.53, -2.01, 25.66], [-13.59, -3.89, 25.66], [-13.17, -2.31, 23.28], [-1.27, 1.44, 23.29], [-13.94, 0.5, 23.28], [-2.05, 4.25, 23.28], [-14.0, -5.45, 21.02], [-11.96, -3.55, 20.9], [-14.77, -2.66, 21.01], [-12.71, -0.7, 20.96], [-12.32, 0.69, 18.43], [-14.35, -1.1, 18.89], [-11.8, -2.14, 18.58], [-13.66, -3.9, 18.41], [-5.73, 1.98, 27.97], [-3.73, 3.92, 28.02], [-4.9, -0.83, 28.04], [-2.88, 1.07, 28.06], [-2.47, 2.68, 25.6], [-4.52, 0.78, 25.66], [-1.71, -0.14, 25.66], [-5.32, 3.6, 25.66], [-3.35, -0.43, 23.28], [-6.96, 3.31, 23.29], [-4.12, 2.38, 23.28], [-6.19, 0.5, 23.28], [-5.79, 2.08, 20.92], [-3.67, 3.88, 20.92], [-4.99, -0.7, 20.91], [-2.89, 1.03, 20.92], [-2.32, 2.58, 18.69], [-3.74, 0.23, 18.12], [-1.37, -0.25, 18.66], [-5.01, 3.04, 18.33], [-9.86, -1.77, 27.97], [-7.87, 0.17, 28.02], [-10.59, 1.05, 28.04], [-7.02, -2.67, 28.06], [-6.61, -1.07, 25.6], [-8.65, -2.97, 25.66], [-7.4, 1.74, 25.66], [-9.45, -0.14, 25.66], [-9.03, 1.44, 23.28], [-11.1, -0.44, 23.29], [-8.26, -1.37, 23.28], [-10.33, -3.25, 23.28], [-9.95, -1.58, 20.84], [-7.89, 0.28, 20.92], [-10.67, 1.22, 20.83], [-7.1, -2.46, 20.81], [-6.49, -0.11, 18.44], [-8.89, -2.73, 18.34], [-7.65, 2.59, 18.31], [-9.36, 0.21, 18.13]], "largest_force_eV_per_A": 0.047}, "run_times": ["structure search with the learned potential PET-MAD and D3 (135 atoms): 175 s on 16 vCPUs (Intel Xeon).", "r²SCAN+rVV10 relaxation of a slab in our DFT code, 3 runs (60 to 135 atoms): 65 to 325 s each on 16 vCPUs (Intel Xeon).", "r²SCAN+rVV10 single point of a slab in our DFT code, 3 runs (60 to 135 atoms): 32 to 123 s each on 16 vCPUs (AMD EPYC, Intel Xeon)."]}